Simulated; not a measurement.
{"formula": "Mg6Ir7Al16", "space_group": "Fm-3m", "property": "optical response and colour of a metal", "method": {"name": "r²SCAN", "program": "dft", "known_error": "In our tests on 21 metals, its reflectance near 633 nm missed the measured one by 4 percentage points in the median, but by 19 to 28 in copper, TiN and AuAl₂, and in an earlier test by 38 in VN."}, "notes": ["The spectrum is that of independent particles, without local fields or spin–orbit coupling. The free electrons' damping isn't calculated, but taken as 0.1 eV. The transitions between bands are smeared by 0.1 eV, and their lifetimes, which would smooth peaks and dips, are left out.", "A reflectance is a flat surface's at normal incidence, and the colour is that of its mirror reflection in daylight. They and ε are means over polarisations. The film is free-standing and has that mean ε, and the sunlight is AM1.5G. The sphere is far smaller than the wavelength, and a value for a range is a mean over photon energy.", "The lowest plasmon is taken as the first energy at which ε₁ rises through zero with an ε₂ under 2, or under 5 if that zero is sharp. The strongest peak of energy loss can lie far higher. Over 8 eV ε₁ often grazes zero, so the plasmon can be many eV wide, and another zero could have counted. Its energy hasn't been tested against measurement."], "values": {"unscreened_plasma_energy_of_free_electrons_eV": 2.95, "lowest_plasmon_eV": 18.56, "interband_onset_eV": null, "reflectance_percent": {"450 nm": 41, "550 nm": 51, "633 nm": 51, "650 nm": 54}, "permittivity_at_633_nm": {"ε1": -2.5, "ε2": 13}, "interband_ε2": {"0.5 eV": 84, "0.75 eV": 54, "1 eV": 55, "1.25 eV": 30, "1.5 eV": 20, "2 eV": 14, "3 eV": 9.9, "5 eV": 8.1}, "plasmonic_quality_−ε1/ε2_at_633_nm": 0.19, "colour_CIELAB": {"L*": 77, "a*": -3, "b*": 9, "C*": 9}, "sunlight_absorbed_by_an_opaque_piece_percent": 41, "daylight_through_a_10_nm_film_percent": 31, "absorption_of_a_small_sphere_in_water_um2_per_um3": {"400 to 700 nm": 21, "700 to 1350 nm": 5.4}, "mean_interband_ε2_from_800_to_2500_nm": 46}, "structure": {"cell": {"a": 12.26}, "sites": [["Mg", "24e", 0.3001, 0, 0], ["Ir", "4a", 0, 0, 0], ["Ir", "24d", 0, 0.25, 0.25], ["Al", "32f", 0.1194, 0.1194, 0.1194], ["Al", "32f", 0.3321, 0.3321, 0.3321]], "relaxed_in": "r²SCAN", "starting_structure": "a guess, made by putting other elements into another crystal's structure, and relaxing or resizing it with learned potentials"}, "ground_state": {"method": "r²SCAN", "program": "dft", "energy_above_hull_meV_per_atom": 0, "magnetic_order": "none"}, "notes_on_the_results": {"notes": ["The mean ε₁ first rises through zero at 2.73 eV, but with an ε₂ of 9.7 that is too damped to count as a plasmon. The lowest zero that is sharp, or has little loss, is the plasmon at 18.56 eV.", "Up to 8 eV, the mean ε₂ of the transitions between bands has local peaks of 11 at 4.6 eV and 12 at 5.6 eV. It is already over 1 at 0.3 eV, the lowest energy that is looked at, so no onset is given. A clear window, in which it stays under 1 just above the plasmon, is looked for only where the plasmon lies under 5 eV.", "Between 0.5 and 5 eV, a small sphere of it in water absorbs with its most prominent peak at 4.88 eV, where its cross-section for each volume is 52 μm² per μm³ and ε is 0.31 + 8.2i. The sphere's plasmon needs ε₁ near −3.5 and a small ε₂."]}, "run_times": {"this_property": ["r²SCAN single point with independent-particle optics (29 atoms, 5×5×5 k-mesh, 287 bands, k·p interpolation between the k-points): 81 s on 4 vCPUs (AMD EPYC)."]}}